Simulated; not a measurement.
{"formula": "Sr3InO", "space_group": "P6_3/mmc", "property": "magnetic moments under pressure", "method": {"name": "r²SCAN+rVV10, from cells of slightly less and more volume with the shape and atoms relaxed, at 0 K", "program": "dft", "known_error": "In our tests of r²SCAN on three strongly magnetic metals, the net moment's fall with pressure was within 12% of the measured one in two of them, but three times too small in YFe₂, and in 29 crystals whose d ln m/d ln V was 1 or more, another meta-GGA found no magnetic order in half, and typically differed by a factor of two in the rest."}, "notes": ["The remaining notes are on the crystal's structure and ground state.", "r²SCAN+rVV10 can give a metal moments that are too large, or that the real one lacks, and can choose the wrong order."], "values": {"log_moment_slope_with_log_volume": 1.12, "hydrostatic_bulk_modulus_GPa": 35.1}, "structure": {"cell": {"a": 7.335, "c": 6.153}, "sites": [["Sr", "6h", 0.8407, 0.6814, 0.25], ["In", "2c", "1/3", "2/3", 0.25], ["O", "2a", 0, 0, 0]], "relaxed_in": "r²SCAN+rVV10", "starting_structure": "a calculated one from the Alexandria database"}, "ground_state": {"method": "r²SCAN+rVV10", "program": "dft", "energy_above_hull_meV_per_atom": 21, "magnetic_order": "ferromagnetic"}, "notes_on_the_results": {"notes": ["With 2% less and more volume (steps of 0.02 in ln V), and the shape and atoms relaxed, in the same magnetic order, the pressure changes by +0.73 and −0.67 GPa, which is a bulk modulus of 35.1 GPa. Each 1% of volume changes a by 0.34% and c by 0.32%.", "The integral of the spin density's size, which is 0.19 μB per atom, changes by −2.14% when squeezed and by +2.33% when stretched, so d ln m/d ln V is 1.12. The net moment changes by −0.016 and +0.018 μB per formula unit.", "The remaining notes are on the crystal's structure and ground state.", "The crystal's relaxation began in space group C2/m with 10 atoms in the primitive cell, and ended within 0.03 Å of the higher symmetry of space group P6_3/mmc.", "The crystal lies 21 meV per atom above another structure of this formula, one from OQMD in space group Pm-3m."]}, "run_times": {"this_property": ["r²SCAN+rVV10 relaxation in a fixed cell, 9 runs (10 atoms, 336 k-points, spin-polarised): from 41 s (2 steps) to 72 s (3 steps) on 16 vCPUs (AMD EPYC), summing to 8.4 min."]}}